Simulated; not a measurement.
{"formula": "PtSe", "space_group": "R-3m", "property": "orbital make-up of the electronic states", "method": {"name": "r²SCAN+rVV10, with Löwdin's projections of the states", "program": "our DFT code", "known_error": "In our tests on 61 crystals, our DFT code and VASP agreed within 0.05 eV on a centre and 1 point on a share nine times in ten, but another choice of orbitals often changes a share by 10 to 60% of itself, and typically moves a centre by 0.1 eV, or by 0.3 for an early metal's d and 0.7 for a metal's p."}, "notes": ["Our DFT code projects the states on free atoms' orbitals, made orthogonal by Löwdin's method, and our own script averages over energy, so counts and shares are approximate.", "A shell's centre is the mean energy of the middle 80% of its filled states, over all its element's atoms, and its marks are the means around their 10% and 90% points. Its count includes its share of the bonds, so a formally empty shell has one too.", "Energies are from the Fermi level, and states are counted down to −12 eV, or −17 for Se 4p. A shell may have gaps between its marks, so its centre is a mean and needn't be a level. Weight in a distant band can pull a mark far out, and the centre too.", "Densities of states are of both spins, and are converged to about 5%, except beside narrow peaks and in dips. Those at the Fermi level are averaged over about 0.1 eV, so beside a steep edge they take in its tail.", "The rest of the states lies in shells that aren't named, such as most elements' outer s, or in no orbital, as between the atoms. Most metals' empty p shells aren't projected on, so their neighbours' counts and shares take in part of that weight.", "These states are calculated without spin–orbit coupling, which would split Pt 5d and Se 4p."], "caution": "The crystal's structure or ground state is in some doubt; see the notes after the results.", "structure": {"cell": {"a": 3.743, "c": 19.433}, "sites": [["Pt", "6c", 0, 0, 0.1256], ["Se", "6c", 0, 0, 0.4007]], "relaxed_in": "r²SCAN+rVV10", "starting_structure": "a calculated one from the Alexandria database"}, "values": {"filled_shells": {"Pt 5d": {"electrons_per_atom": 8.7, "centre_eV": -3.43, "lower_mark_eV": -5.9, "upper_mark_eV": -1.5}, "Se 4p": {"electrons_per_atom": 4.2, "centre_eV": -3.95, "lower_mark_eV": -6.5, "upper_mark_eV": -0.7}}, "states_at_the_fermi_level_per_eV_per_atom": 0.51, "mean_states_per_eV_per_atom_in_ranges_from_the_fermi_level": {"−1.5 to 0 eV": 0.6, "−0.3 to 0 eV": 0.54, "0 to 0.3 eV": 0.47, "0 to 1.5 eV": 0.33}, "shares_at_the_fermi_level_percent": {"Se 4p": 60, "Pt 5d": 31, "the rest": 9}, "states_at_the_fermi_level_per_eV_per_atom_of_its_element": {"Pt 5d": 0.32, "Se 4p": 0.61}}, "ground_state": {"method": "r²SCAN+rVV10", "program": "our DFT code", "energy_above_hull_meV_per_atom": 65, "magnetic_order": "none"}, "notes_on_the_results": {"notes": ["Within 1.5 eV of the Fermi level the density of states, per eV and atom and averaged over about 0.1 eV, is highest (0.86) at the lower end of that range. Within 1.5 eV of the Fermi level it is lowest (0.16) at +1.15 eV.", "The remaining notes are on the crystal's structure and ground state.", "Another structure of this formula, one built by analogy with a form of PdSe, in space group P4_2/m, lies 40 meV per atom below the crystal."]}, "run_times": {"this_property": ["Our DFT code, r²SCAN+rVV10 single point with density of states (4 atoms, 11×11×11 k-mesh, 21×21×21 k-mesh for the density of states): 16 s on 16 vCPUs (AMD EPYC)."]}}